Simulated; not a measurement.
{"formula": "CH10AlFN2O6P2", "space_group": "Cmcm", "property": "point defect", "of": {"defect": "O vacancy", "site": ["O", "16h", 0.0807, 0.1639, 0.5701]}, "method": {"name": "r²SCAN+rVV10 supercell at one k-point, searched from several starting structures in PBEsol, corrected for its size, and set against HSE06's band edges", "program": "VASP 6.6.1, with our DFT code for the band edges and the permittivity, and pydefect 0.10.1 for the correction", "known_error": "Seven anion vacancies' levels were 0.6 eV from measured ones on average; formation energies were 0.5 eV off for Schottky and Frenkel pairs, nearly all in halides, and a like calculation of neutral oxygen vacancies was 0.8 eV off."}, "notes": ["The remaining notes are on the crystal's structure and ground state.", "The gap in r²SCAN+rVV10 is typically 20 to 30% too narrow, by our tests."], "caution": "Some of these results are doubtful; see the notes after them.", "values": {"host_band_gap_eV": 7.34, "stable_charges": [2, 1, 0], "further_charges_may_be_stable": true, "transition_levels": [{"charges": "+2/+1", "above_valence_band_eV": 1.68, "below_conduction_band_eV": 5.66}, {"charges": "+1/0", "above_valence_band_eV": 2.76, "below_conduction_band_eV": 4.58}], "formation_energy_with_fermi_level_at_valence_band_top_eV": {"+2": -2.43, "+1": -0.76, "0": 2.0}, "formation_energy_with_fermi_level_in_mid_gap_eV": 2.0, "growth_for_these_energies": {"chemical_potentials_from_elements_at_0_K_eV": {"O": -3.27}, "in_equilibrium_with": ["elemental C", "N₂ gas at 1000 K and 1 bar", "elemental P", "solid AlF₃ from the Materials Project", "solid AlPO₄ from the Materials Project", "solid AlP₃O₉ from the Materials Project"]}, "opposite_growth": {"chemical_potentials_from_elements_at_0_K_eV": {"O": -3.25}, "in_equilibrium_with": ["elemental C", "N₂ gas at 1000 K and 1 bar", "solid NH₄AlF₄ from the Materials Project", "solid AlF₃ from the Materials Project", "solid AlPO₄ from the Materials Project", "solid AlP₃O₉ from the Materials Project"], "adds_to_formation_energy_eV": 0.02}, "unpaired_electrons": {"+2": 0, "+1": 1, "0": 0}, "capture_of_a_carrier": {"charge_before": 1, "captures": "electron", "zero_phonon_line_eV": 4.58, "relaxation_energy_eV": 1.73, "mean_phonon_energy_meV": 92, "huang_rhys_factor": null, "classical_barrier_to_nonradiative_capture_eV": 1.17, "emission_peak_if_radiative_eV": 2.85, "emission_width_at_300_K_eV": 0.97}}, "structure": {"cell": {"a": 16.613, "b": 7.374, "c": 7}, "sites": [["N", "8g", 0.1782, 0.238, 0.25], ["H", "8f", 0, 0.5167, 0.6261], ["H", "8g", 0.1764, 0.3792, 0.25], ["H", "8g", 0.2373, 0.1919, 0.25], ["H", "16h", 0.1477, 0.1944, 0.1301], ["Al", "4a", 0, 0, 0], ["C", "4c", 0, 0.5726, 0.25], ["P", "8g", 0.0885, 0.7166, 0.25], ["O", "8g", 0.1652, 0.6086, 0.25], ["O", "16h", 0.0807, 0.1639, 0.5701], ["F", "4c", 0, 0.0935, 0.25]], "relaxed_in": "r²SCAN+rVV10", "starting_structure": "a measured one from the Crystallography Open Database"}, "ground_state": {"method": "r²SCAN+rVV10", "program": "our DFT code", "energy_above_hull_meV_per_atom": 0, "magnetic_order": "none"}, "notes_on_the_results": {"notes": ["Charges from +2 to 0 were calculated, in a supercell of 92 atoms whose images lie 9.1 Å apart. There, at one mean-value k-point, away from Γ, VASP relaxed eight defect structures with PBEsol, and then, with r²SCAN+rVV10, the best at each charge that the defect held. A relaxation stops, often at its first step in the second functional, once it is predicted to gain under 4 meV more in the first or 8 meV in the second, and that gain is counted. One that runs out of steps may have up to 50 meV left. The size correction (after Kumagai and Oba) uses a static permittivity of 4.6 to 5.6 by axis. Of two sites it is on the one that is lowest at a charge of +2, by 0.49 eV in PBEsol. Its other charges were started only there, and on another site its levels may differ.", "Aligned by the mean electrostatic potential, HSE06's valence-band top lies 0.71 eV below r²SCAN+rVV10's, and its conduction-band bottom 0.45 eV above r²SCAN+rVV10's, whose gap is 6.17 eV with the supercell's settings. Unless it is said below, a deep level stays put while those edges move, so its depth changes by that edge's shift.", "At a charge of +2, its nearest P (at first 1.54 Å away) moves about 0.65 Å outwards, its nearest H (at first 1.80 Å away) moves about 0.15 Å outwards, and its nearest Al (at first 1.87 Å away) moves about 0.2 Å outwards. At a charge of +1, with one unpaired electron and 80% of the atoms' spin on one P and two O, its nearest P (at first 1.54 Å away) moves about 0.1 Å outwards, its nearest H (at first 1.80 Å away) moves about 0.05 Å outwards, and its nearest Al (at first 1.87 Å away) moves about 0.25 Å outwards. At a charge of 0, its nearest P (at first 1.54 Å away) moves about 0.4 Å inwards, its nearest H (at first 1.80 Å away) moves by under 0.05 Å on average, and its nearest Al (at first 1.87 Å away) moves by under 0.05 Å on average.", "By these energies the crystal can't form from F₂, H₂, N₂ and O₂ at 1000 K and 1 bar (−1.09 eV for F, −0.71 eV for H, −1.03 eV for N and −1.10 eV for O), so the growth that needs the least of those gases is taken, whether or not it is the best.", "At a charge of +1 the defect can capture an electron from the conduction-band bottom, which frees 4.58 eV. The atoms then move, by 5.1 amu^½ Å in mass-weighted distance, and give 1.73 eV to phonons, so the emission peaks at 2.85 eV. Of that relaxation, 0.46 eV is the correction for the cell's size, mostly for the ions' polarisation beyond it. The motion and its forces are only those within the cell. By the forces that set off that motion, the phonons' mean energy is 92 meV, and so the Huang–Rhys factor is 19. That makes the band 0.94 eV wide at half its height in the cold, and 0.97 eV at 300 K. The two states' parabolas cross 1.2 eV up, which is the classical barrier to capture without light. Any error in HSE06's gap passes into these energies. Stiff modes rule the phonons' mean energy, and far softer ones the atoms' motion, so that Huang–Rhys factor can't be trusted. The electron is taken from its band's edge, though by this method it first traps itself in this crystal, by 0.49 eV, which would lower the zero-phonon line by as much. In our tests in GaN, this method's emission peaks were 0.15 to 0.9 eV too low.", "No run was made at a negative charge, since the search stops where PBEsol shows no level of the defect's own for more electrons, so such a state isn't ruled out.", "With the Fermi level less than 1.22 eV above the valence-band top its energy is below zero, so it would form until it had pushed the Fermi level back.", "HSE06 often makes so wide a gap too narrow, by a few tenths of an eV or, in the widest, by over 2 eV, so levels may lie further from one edge or both than is given, and one just inside the true gap may be missed. The edges' error also passes into the formation energies of charged states, and of those with a shallow or localised carrier."]}, "run_times": {"this_property": ["Our DFT code, r²SCAN single point (46 atoms, 24 k-points): 11 s on 4 vCPUs (AMD EPYC).", "Our DFT code, r²SCAN single point (46 atoms, 90 k-points): 11 s on 16 vCPUs (AMD EPYC).", "Our DFT code, r²SCAN single point with band energies, 2 runs (46 atoms, 24 k-points): 8 s (bands at 18 k-points) and 11 s (bands at 33 k-points) on 16 vCPUs (AMD EPYC).", "Our DFT code, HSE06 single point with band energies (46 atoms, 3×3×3 k-mesh, bands at 2 k-points): 2.1 min on 16 vCPUs (AMD EPYC).", "Our DFT code, r²SCAN single point with band energies (46 atoms, 48 k-points, bands at 4 k-points): 8 s on 16 vCPUs (AMD EPYC).", "Our DFT code, r²SCAN DFPT Γ-point phonons, permittivity and Born charges with their ground state (46 atoms, 24 k-points, further k-points of its own for the field's response): 65 s on 16 vCPUs (AMD EPYC).", "pydefect, finite-size charge corrections, 8 runs: 2 to 3 s each on 4 vCPUs (AMD EPYC), summing to 19 s.", "Its runs, timed or not, include those on the perfect crystal, and any on an element, but not those behind its hull of competing phases."]}}